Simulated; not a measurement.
{"formula": "C12H12CdN12", "space_group": "P-1", "property": "band gap under pressure", "method": {"name": "r²SCAN+rVV10, from cells of slightly less and more volume with the shape and atoms relaxed, at 0 K", "program": "dft", "known_error": "In our tests of r²SCAN on nine mostly stiff crystals without moments, the gap's dE/d ln V was on average 1.0 eV from the measured one and its dE/dP 7 meV per GPa, though a soft crystal's error per GPa can be many times that."}, "notes": ["Its molecules, chains or layers are only weakly bound to one another, so the modulus, and any slope per GPa, is rough.", "The remaining notes are on the crystal's structure and ground state.", "The gap in r²SCAN+rVV10 is typically 20 to 30% too narrow, by our tests."], "caution": "Some of these results are doubtful; see the notes after them.", "structure": {"cell": {"a": 6.346, "b": 7.591, "c": 9.673, "alpha": 104.85, "beta": 96.82, "gamma": 112.52}, "sites": [["Cd", "1a", 0, 0, 0], ["C", "2i", 0.0894, 0.9549, 0.6599], ["C", "2i", 0.2603, 0.7325, 0.141], ["C", "2i", 0.2631, 0.8249, 0.7725], ["C", "2i", 0.3451, 0.4634, 0.1319], ["C", "2i", 0.4006, 0.5253, 0.5219], ["C", "2i", 0.4911, 0.7524, 0.5893], ["N", "2i", 0.1165, 0.9112, 0.7866], ["N", "2i", 0.1872, 0.836, 0.1018], ["N", "2i", 0.2082, 0.8986, 0.5689], ["N", "2i", 0.3521, 0.3076, 0.0841], ["N", "2i", 0.3186, 0.8164, 0.643], ["N", "2i", 0.3483, 0.6341, 0.2], ["H", "2i", 0.0172, 0.9699, 0.3645], ["H", "2i", 0.2549, 0.4684, 0.4252], ["H", "2i", 0.3357, 0.7742, 0.8527], ["H", "2i", 0.3327, 0.4517, 0.6012], ["H", "2i", 0.3612, 0.1899, 0.3159], ["H", "2i", 0.4522, 0.172, 0.4903]], "relaxed_in": "r²SCAN+rVV10", "starting_structure": "a measured one from the Crystallography Open Database"}, "values": {"gap_slope_with_pressure_meV_per_GPa": -116, "gap_slope_with_log_volume_eV": 1.24, "least_direct_gap_slope_with_log_volume_eV": 0.95, "hydrostatic_bulk_modulus_GPa": 10.6}, "ground_state": {"method": "r²SCAN+rVV10", "program": "dft", "energy_above_hull_meV_per_atom": 231, "band_gap_eV": 4.67, "magnetic_order": "none"}, "notes_on_the_results": {"notes": ["With 2% less and more volume (steps of 0.02 in ln V), and the shape and atoms relaxed, the pressure changes by +0.23 and −0.19 GPa, which is a bulk modulus of 10.6 GPa. Each 1% of volume changes a by 0.31%, b by 0.12% and c by 0.20%, and the angles too.", "The r²SCAN+rVV10 gap changes by −27 meV when squeezed and by +23 meV when stretched, so dE/d ln V is 1.24 eV and dE/dP is −116.2 meV per GPa.", "The least direct gap changes by −19 meV when squeezed and by +19 meV when stretched, so its dE/d ln V is 0.95 eV and its dE/dP is −89.2 meV per GPa.", "A slope of under 1 eV in the volume is within the method's error, so even its sign is unsure.", "The remaining notes are on the crystal's structure and ground state.", "Its volume ends 6% smaller than in the measured structure from which it began. The calculation leaves out thermal and zero-point expansion."]}, "run_times": {"this_property": ["r²SCAN+rVV10 relaxation in a fixed cell, 11 runs (37 atoms, 120 k-points): from 19 s (1 step) to 96 s (9 steps) on 16 vCPUs (AMD EPYC), summing to 11 min.", "r²SCAN+rVV10 single point with band energies, 3 runs (37 atoms, 36 k-points, bands at 77 k-points): 13 to 18 s each on 16 vCPUs (AMD EPYC), summing to 48 s.", "Together these used 3.3 vCPU-hours."]}}